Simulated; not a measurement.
{"formula": "Rb4AuHBr2", "space_group": "P2/m", "property": "relaxed structure and formation energy", "method": {"name": "r²SCAN+rVV10", "program": "our DFT code"}, "notes": ["A learned potential took the relaxation's first steps, and DFT finished it. No distortion of lower symmetry was looked for, except any that an order of spins or orbitals brings, so the crystal may be unstable against one.", "The values with spin–orbit coupling rest on a further run, with no atom moved. All the others leave it out. In our tests on six compounds, our DFT code and VASP differed by 0.01 eV per atom on average in the coupling's effect on the formation energy.", "The hull is built from a list of measured and predicted phases of these elements, in the same method. Most of those were relaxed by a learned potential and then loosely by DFT, which in a few left the potential's cell as it was.", "In our tests the cohesive energies of 22 transition metals missed by 0.4 eV per atom on average, and a compound carries its elements' errors in proportion.", "A label such as Rb1 counts that element's sites, in the structure's order.", "The formation energy is relative to bcc Rb, fcc Au, H₂ molecules and solid Br₂.", "Our list of phases has no other structure of this formula, so none was compared.", "In our tests on compounds of Rh, Ir, Pd, Pt or Au with oxygen or a halogen, the gap in r²SCAN+rVV10 was typically 30 to 50% narrower than HSE06's, which may itself be too wide.", "With spin–orbit coupling a gap in r²SCAN+rVV10 is usually too narrow, so it needn't be nearer the real one than the gap without."], "values": {"formation_energy_eV_per_atom": -1.07, "energy_above_hull_meV_per_atom": 58, "cohesive_energy_eV_per_atom": 2.62, "band_gap_eV": 2.84, "gap_is_direct": true, "least_direct_gap_eV": 2.84, "density_g_per_cm3": 3.87, "volume_Å3_per_atom": 37.51, "magnetic_order": "none", "formation_energy_with_spin_orbit_eV_per_atom": -1.051, "band_gap_with_spin_orbit_eV": 2.73, "least_direct_gap_with_spin_orbit_eV": 2.73, "dimensions_of_bonding": 3, "is_polar": false, "nearest_neighbours_Å": {"Rb–H": 3.21, "Rb–Br": 3.34, "Rb–Au": 3.36}, "neighbours": {"Rb1": "2 H at 3.23 Å, 3 Br (1 at 3.35 and 2 at 3.47 Å) and 1 Au at 3.36 Å", "Rb2": "1 H at 3.21 Å, 3 Br (2 at 3.34 and 1 at 3.48 Å) and 2 Au at 3.36 Å [RbHBr₃, with angles of 88, 90, 92 and 180°]", "Au": "6 Rb at 3.36 Å [octahedron, angles 86 to 94°]", "H": "6 Rb (2 at 3.21 and 4 at 3.23 Å)", "Br1": "6 Rb (4 at 3.47 and 2 at 3.48 Å)", "Br2": "6 Rb (4 at 3.34 and 2 at 3.35 Å)"}, "lowest_mixture_of_other_formulas": [{"formula": "RbBr", "space_group": "Pm-3m", "share_of_atoms": 0.5, "formation_energy_eV_per_atom": -1.985, "structure_is_from": "the Materials Project"}, {"formula": "RbAu", "space_group": "Cmcm", "share_of_atoms": 0.25, "formation_energy_eV_per_atom": -0.26, "structure_is_from": "Alexandria"}, {"formula": "RbH", "space_group": "Fm-3m", "share_of_atoms": 0.25, "formation_energy_eV_per_atom": -0.279, "structure_is_from": "the Materials Project"}], "energy_above_that_mixture_meV_per_atom": 58}, "structure": {"cell": {"a": 8.204, "b": 4.713, "c": 8.219, "beta": 109.2}, "sites": [["Rb", "2m", 0.2331, 0, 0.7323], ["Rb", "2n", 0.2407, 0.5, 0.2613], ["Au", "1a", 0, 0, 0], ["H", "1f", 0, 0.5, 0.5], ["Br", "1e", 0.5, 0.5, 0], ["Br", "1g", 0.5, 0, 0.5]], "relaxed_in": "r²SCAN+rVV10", "before_relaxation": {"source": "a calculated one from the Alexandria database", "space_group": "P2/m", "cell": {"a": 8.39, "b": 4.831, "c": 8.417, "beta": 109.2}, "sites": [["Rb", "2m", 0.2355, 0, 0.7333], ["Rb", "2n", 0.2428, 0.5, 0.2629], ["Au", "1a", 0, 0, 0], ["H", "1f", 0, 0.5, 0.5], ["Br", "1e", 0.5, 0.5, 0], ["Br", "1g", 0.5, 0, 0.5]]}}, "notes_on_the_results": {"notes": ["The RbBr in the mixture lies 3 meV per atom below its usual form, which is in space group Fm-3m (COD 9009737).", "The RbAu in the mixture lies 20 meV per atom below a measured form, which is in space group Pm-3m (COD 1517938).", "No moments survive from a start with parallel spins.", "The band gap is direct, at the zone-boundary point k = (0, 0.5, 0.5). Here k is in the reciprocal axes of the conventional cell."], "on_the_method": {"known_error": "On compounds with a large volume per atom in our tests, it missed measured formation enthalpies by 0.06 eV per atom and volumes by 1.7% on average. Its competing phases and elements may have used any of our builds. Put on one zero, their energies agreed within 0.13 meV per atom in nine of ten, but about one magnetic run in fifty ended in another state."}}, "run_times": {"relaxation_and_ground_state": ["The learned potential PET-MAD, first guess at the structure, which DFT may not use (8 atoms): 12 s on 4 vCPUs (AMD EPYC).", "Our DFT code, r²SCAN+rVV10 single point, 2 runs (8 atoms): 6 s (24 k-points) and 8 s (32 k-points, spin-polarised) on 4 vCPUs (AMD EPYC).", "Our DFT code, r²SCAN+rVV10 relaxation (8 atoms, 32 k-points, 6 steps): 13 s on 4 vCPUs (AMD EPYC).", "Our DFT code, r²SCAN+rVV10 relaxation (8 atoms, 120 k-points, 2 steps): 11 s on 16 vCPUs (Intel Xeon).", "Our DFT code, r²SCAN+rVV10 single point with band energies (8 atoms, 32 k-points, bands at 95 k-points): 4 s on 16 vCPUs (AMD EPYC).", "Our DFT code, r²SCAN+rVV10 single point with band energies (8 atoms, 32 k-points, bands at 45 k-points): 24 s on 4 vCPUs (Intel Xeon).", "Our DFT code, r²SCAN+rVV10+SOC single point with band energies, 2 runs (8 atoms, 24 k-points): 8 s (bands at 11 k-points) and 8 s (with a search for the band edges over many further k-points) on 16 vCPUs (Intel Xeon).", "Together these used 12 vCPU-minutes."]}}